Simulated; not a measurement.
{"material": "amorphous SiO₂/largely crystalline HfO₂ with an oxide layer of 75% Lu and 25% Be", "family": "dipole layers between amorphous silica and largely crystalline hafnia", "design": {"dopant": "Lu", "codopant": "Be", "share": 25}, "added_cations_1e14_per_cm2": {"Be": 1.81, "Lu": 5.44}, "method": "Learned potentials made this structure. NEP89 quenched the two films, and PET-MAD relaxed them, and then, with every mass set to 25 u, melted the middle of the stack at 5000 K, held it at 3200 K for 4.5 ps, cooled it to 1400 K in 9 ps and then to 100 K, and relaxed it. r²SCAN at 500 eV (PAW, Γ point, dipole correction) then relaxed it for up to 12 steps, towards 0.12 eV/Å. Atoms tagged 0 stayed where the potentials put them, and those tagged 2 moved as one body. The undoped stacks' and crystalline oxides' values were calculated beforehand in the DFT code, with the same PAW files. A threshold shift is the vacuum step of a blank, which is the same stack with a layer of HfO₂, less this stack's.", "check_against_measurements": "This method missed its check: for six elements, differences between mean shifts were 0.32 V off, where 0.25 was allowed and predicting no change gives 0.44. That supports a large change's direction, and not its size. The other quantities are unchecked. No measured shift was compared for Be. No measured shift was compared for Lu.", "limits": "There is no silicon channel, gate metal or fixed charge, and the layer was put at the interface by hand. The potentials have no explicit long-range electrostatics. PET-MAD's energies favour large dipoles more than r²SCAN's do, so it probably exaggerates differences between layers. The slab's free faces can set its gap. The melt's height is fixed by an assumed volume for each oxide, which the added thickness mostly repeats.", "note": "This is one small glass. Its step scatters from glass to glass by 0.6 to 1.2 V, depending on the layer, so only the mean of many is a prediction. A state's shares are as the DFT code divides it among the atoms, and another division would give other shares.", "zero_of_the_shifts": "The blank only adds HfO₂ to HfO₂, which should shift nothing, yet its vacuum step lies 0.26 ± 0.05 V from that of the stack with no layer, for an unknown cause. So the zero of these shifts is unsure by about that much, and those from the blank were mostly more negative than the measured ones. This layer's mean shift is negative from the blank and positive from the stack with no layer, so the calculation doesn't show which way it moves a threshold.", "threshold_shift_of_all_cells_V": {"mean": -0.246, "standard_error": 0.077, "cells": 128, "mean_from_the_stack_with_no_layer": 0.019}, "r2SCAN": {"vacuum_step_hafnia_less_silica_eV": -2.033, "slab_gap_eV": 3.86, "highest_filled_state_shares": {"O": 0.93, "Si": 0.02, "Hf": 0.0, "Lu": 0.04, "Be": 0.0}, "lowest_empty_state_shares": {"O": 0.42, "Si": 0.0, "Hf": 0.57, "Lu": 0.01, "Be": 0.0}, "threshold_shift_V": 0.256, "largest_force_left_eV_per_angstrom": 0.088, "dopants": {"Be": {"effective_coordination_number": 3.12, "oxygen_bond_angstrom": 1.575, "share_of_its_oxygens_on_Si": 0.14, "share_of_its_oxygens_on_Hf": 0.71}, "Lu": {"effective_coordination_number": 4.58, "oxygen_bond_angstrom": 2.19, "share_of_its_oxygens_on_Si": 0.53, "share_of_its_oxygens_on_Hf": 0.37}}, "Si_O_Si_bridges": 41, "oxygens_on_one_Si": 14, "O_O_bonds": 0}, "structure_from_the_learned_potentials": {"cell_angstrom": [10.5, 10.5, 29.0], "elements": "O O Si O Si Si Si O O O O Si O O O O O O O Si O Si O Si O Si Si O O Si O Si O O O O O Si O O Si O Si Si O O Si O O O O Si Si O O O Si O Si O O O O O O O O Si O Si Si O O O O O Hf O O Hf Hf Hf O O Hf O O O O O Hf O O Hf Hf Hf Hf O O O O O Hf O Hf O O O Hf O O O O O O O Hf Hf Hf Hf Hf O Hf Hf O O O O O O Hf O O Hf O O O Hf O O Hf O O O Lu Lu O O Lu Lu O Lu O O Lu O O Be O O O O Be", "tags": "1010111001001001011010101001001001000011101110100000010011100111011000101121211111112112222112121211112112212112222211111121211111112111122111111111111111111111111", "positions_angstrom": [[3.465, 1.342, 9.984], [4.858, 1.587, 7.605], [4.797, 6.629, 9.451], [4.294, 5.002, 6.683], [0.299, 3.201, 11.93], [3.184, 1.873, 11.499], [4.201, 5.076, 14.409], [9.667, 4.363, 6.087], [8.791, 8.791, 8.231], [1.538, 2.077, 11.748], [9.619, 6.216, 7.751], [8.195, 3.984, 6.708], [4.024, 5.449, 10.243], [8.882, 0.385, 5.136], [7.023, 5.058, 6.352], [10.108, 3.462, 10.453], [2.601, 3.229, 5.872], [1.428, 9.084, 11.61], [7.573, 2.831, 10.667], [2.325, 1.642, 5.972], [3.216, 5.847, 15.486], [7.65, 1.052, 5.982], [3.796, 5.516, 12.902], [9.894, 7.629, 8.487], [6.977, 9.454, 10.693], [5.708, 5.776, 6.94], [1.197, 8.036, 6.211], [10.322, 7.428, 12.856], [0.794, 8.129, 7.809], [0.125, 5.529, 6.657], [5.274, 7.579, 10.635], [8.999, 10.402, 8.236], [2.305, 1.253, 7.575], [8.37, 5.0, 13.139], [0.942, 1.291, 5.23], [7.701, 0.554, 7.534], [5.988, 5.991, 8.528], [3.509, 1.893, 8.482], [7.378, 7.27, 12.17], [5.512, 8.877, 12.938], [4.48, 4.773, 11.631], [0.524, 9.231, 5.359], [6.245, 8.35, 11.616], [0.075, 8.262, 11.48], [0.882, 4.531, 12.588], [8.339, 3.732, 8.305], [3.982, 2.161, 15.468], [3.242, 3.494, 8.492], [4.696, 9.592, 7.048], [5.389, 7.23, 6.278], [7.774, 2.646, 5.929], [4.857, 0.524, 6.347], [4.173, 8.086, 6.956], [8.27, 5.355, 10.475], [3.883, 7.493, 8.45], [3.593, 0.827, 5.363], [8.579, 3.807, 9.92], [0.823, 7.48, 15.825], [7.561, 5.667, 11.895], [1.544, 5.079, 7.317], [6.196, 0.616, 5.448], [9.721, 2.502, 12.978], [3.752, 3.497, 14.57], [10.212, 7.526, 10.083], [0.556, 6.672, 5.59], [8.998, 0.419, 9.786], [4.086, 3.217, 11.648], [10.387, 0.167, 5.716], [2.803, 8.039, 6.095], [2.924, 4.26, 7.087], [8.241, 10.376, 11.128], [10.269, 0.291, 7.326], [7.317, 2.756, 19.321], [8.613, 0.75, 21.042], [6.117, 4.487, 22.04], [0.429, 4.338, 19.918], [1.842, 6.233, 23.017], [5.086, 6.239, 20.517], [3.118, 4.437, 19.349], [1.216, 6.134, 19.486], [5.966, 6.918, 18.422], [4.134, 10.036, 18.399], [3.513, 0.78, 12.602], [8.605, 8.164, 21.051], [9.527, 0.985, 22.795], [5.094, 1.101, 14.959], [2.498, 2.678, 21.13], [6.115, 0.986, 22.047], [8.313, 2.734, 23.142], [3.172, 7.985, 22.978], [7.005, 6.239, 21.422], [2.477, 9.602, 17.271], [2.871, 9.377, 14.771], [1.842, 9.73, 23.02], [4.111, 8.073, 21.173], [7.006, 2.736, 21.422], [1.318, 2.525, 19.237], [8.311, 6.229, 23.137], [7.463, 6.041, 19.471], [1.722, 3.502, 17.361], [0.426, 0.775, 19.496], [8.151, 1.187, 16.845], [9.529, 4.485, 22.782], [4.339, 8.088, 18.988], [5.221, 9.633, 14.719], [3.168, 0.983, 22.968], [0.091, 2.727, 22.079], [5.77, 0.422, 17.683], [7.006, 9.737, 21.425], [8.487, 4.381, 21.059], [2.547, 6.435, 21.069], [8.311, 9.731, 23.148], [0.09, 6.232, 22.081], [0.089, 9.731, 22.09], [6.115, 7.987, 22.049], [0.802, 4.48, 23.855], [4.109, 4.468, 21.134], [4.031, 1.049, 21.164], [7.507, 9.807, 17.302], [8.836, 4.281, 19.008], [3.403, 4.63, 17.412], [7.549, 2.866, 14.92], [9.528, 7.985, 22.791], [9.696, 7.423, 17.064], [3.17, 4.487, 22.967], [0.231, 7.862, 19.29], [5.211, 5.46, 17.532], [2.721, 9.668, 21.198], [10.306, 10.477, 14.441], [3.237, 1.113, 19.2], [2.748, 7.766, 16.298], [5.072, 9.884, 20.44], [0.802, 0.985, 23.864], [6.718, 2.448, 17.376], [5.724, 5.356, 14.724], [2.577, 1.371, 15.65], [9.998, 2.931, 18.043], [1.841, 2.732, 23.015], [0.801, 7.979, 23.862], [7.608, 9.707, 19.362], [9.738, 9.699, 19.706], [7.651, 4.229, 17.287], [10.154, 4.077, 15.54], [5.029, 2.765, 20.667], [7.551, 2.678, 12.73], [1.675, 10.409, 13.172], [8.91, 6.917, 15.238], [2.376, 6.444, 17.856], [9.498, 1.98, 15.204], [7.67, 5.019, 15.302], [7.186, 9.531, 15.212], [0.094, 5.714, 14.084], [7.768, 0.617, 12.471], [9.516, 9.4, 17.595], [8.934, 8.927, 13.962], [7.5, 7.694, 17.358], [10.093, 5.627, 17.895], [0.21, 3.934, 17.004], [9.351, 9.36, 11.793], [4.776, 8.524, 16.379], [6.106, 4.865, 11.891], [4.627, 2.856, 16.858], [2.456, 10.394, 15.94]]}, "structure_after_r2SCAN": {"cell_angstrom": [10.5, 10.5, 29.0], "elements": "O O Si O Si Si Si O O O O Si O O O O O O O Si O Si O Si O Si Si O O Si O Si O O O O O Si O O Si O Si Si O O Si O O O O Si Si O O O Si O Si O O O O O O O O Si O Si Si O O O O O Hf O O Hf Hf Hf O O Hf O O O O O Hf O O Hf Hf Hf Hf O O O O O Hf O Hf O O O Hf O O O O O O O Hf Hf Hf Hf Hf O Hf Hf O O O O O O Hf O O Hf O O O Hf O O Hf O O O Lu Lu O O Lu Lu O Lu O O Lu O O Be O O O O Be", "tags": "1010111001001001011010101001001001000011101110100000010011100111011000101121211111112112222112121211112112212112222211111121211111112111122111111111111111111111111", "positions_angstrom": [[3.506, 1.311, 9.966], [4.858, 1.587, 7.605], [4.806, 6.656, 9.438], [4.294, 5.002, 6.683], [0.33, 3.221, 11.838], [3.155, 1.92, 11.429], [4.456, 5.159, 14.249], [9.667, 4.363, 6.087], [8.791, 8.791, 8.231], [1.535, 2.104, 11.602], [9.619, 6.216, 7.751], [8.195, 3.984, 6.708], [3.885, 5.559, 10.176], [8.882, 0.385, 5.136], [7.023, 5.058, 6.352], [10.105, 3.466, 10.39], [2.601, 3.229, 5.872], [1.713, 8.953, 11.372], [7.599, 2.822, 10.758], [2.325, 1.642, 5.972], [3.454, 5.836, 15.368], [7.65, 1.052, 5.982], [3.777, 5.587, 12.838], [9.894, 7.629, 8.487], [7.196, 9.361, 10.678], [5.708, 5.776, 6.94], [1.197, 8.036, 6.211], [10.718, 7.413, 12.824], [0.794, 8.129, 7.809], [0.125, 5.529, 6.657], [5.349, 7.597, 10.604], [8.999, 10.402, 8.236], [2.305, 1.253, 7.575], [8.204, 4.781, 13.01], [0.942, 1.291, 5.23], [7.701, 0.554, 7.534], [5.988, 5.991, 8.528], [3.509, 1.893, 8.482], [7.465, 7.172, 12.141], [5.68, 8.892, 12.872], [4.376, 4.834, 11.511], [0.524, 9.231, 5.359], [6.4, 8.284, 11.57], [0.334, 8.166, 11.374], [0.943, 4.546, 12.488], [8.339, 3.732, 8.305], [4.572, 2.205, 15.265], [3.242, 3.494, 8.492], [4.696, 9.592, 7.048], [5.389, 7.23, 6.278], [7.774, 2.646, 5.929], [4.857, 0.524, 6.347], [4.173, 8.086, 6.956], [8.245, 5.333, 10.393], [3.883, 7.493, 8.45], [3.593, 0.827, 5.363], [8.563, 3.783, 9.914], [1.331, 7.57, 15.8], [7.497, 5.566, 11.797], [1.544, 5.079, 7.317], [6.196, 0.616, 5.448], [9.798, 2.505, 12.914], [4.179, 3.542, 14.424], [10.27, 7.431, 10.058], [0.556, 6.672, 5.59], [9.094, 0.417, 9.782], [3.981, 3.297, 11.547], [10.387, 0.167, 5.716], [2.803, 8.039, 6.095], [2.924, 4.26, 7.087], [8.452, 10.278, 11.128], [10.269, 0.291, 7.326], [7.896, 2.764, 19.106], [9.169, 0.728, 20.814], [6.665, 4.488, 21.819], [1.003, 4.296, 19.763], [2.39, 6.234, 22.796], [5.642, 6.249, 20.284], [3.751, 4.351, 19.15], [1.692, 6.108, 19.341], [6.487, 6.952, 18.237], [4.688, 10.07, 18.186], [3.572, 0.89, 12.568], [9.151, 8.186, 20.836], [10.076, 0.985, 22.573], [5.68, 1.262, 14.527], [3.057, 2.673, 20.927], [6.664, 0.987, 21.826], [8.862, 2.735, 22.92], [3.72, 7.986, 22.757], [7.553, 6.24, 21.2], [2.933, 9.61, 17.206], [3.338, 9.344, 14.695], [2.391, 9.731, 22.799], [4.654, 8.076, 20.952], [7.554, 2.736, 21.201], [1.894, 2.506, 19.036], [8.86, 6.23, 22.916], [8.021, 6.084, 19.266], [2.284, 3.496, 17.186], [0.979, 0.766, 19.306], [8.742, 1.155, 16.652], [10.077, 4.486, 22.56], [4.821, 8.098, 18.78], [5.66, 9.725, 14.607], [3.716, 0.983, 22.746], [0.639, 2.727, 21.857], [6.288, 0.48, 17.375], [7.554, 9.737, 21.204], [9.03, 4.402, 20.852], [3.109, 6.405, 20.863], [8.859, 9.731, 22.926], [0.638, 6.233, 21.86], [0.638, 9.731, 21.869], [6.663, 7.987, 21.827], [1.351, 4.48, 23.633], [4.676, 4.471, 20.937], [4.586, 1.06, 20.952], [8.022, 9.837, 17.108], [9.361, 4.25, 18.797], [3.952, 4.607, 17.244], [7.912, 2.941, 15.03], [10.076, 7.986, 22.569], [10.191, 7.397, 16.98], [3.718, 4.487, 22.745], [0.678, 7.819, 19.078], [5.708, 5.597, 17.219], [3.264, 9.668, 20.983], [10.761, 10.473, 14.311], [3.793, 1.15, 18.99], [3.256, 7.784, 16.32], [5.612, 9.891, 20.208], [1.35, 0.986, 23.642], [7.321, 2.506, 17.052], [5.958, 5.572, 14.488], [3.31, 1.311, 15.685], [10.541, 2.922, 17.844], [2.39, 2.732, 22.794], [1.349, 7.98, 23.641], [8.087, 9.713, 19.153], [10.26, 9.72, 19.484], [8.175, 4.361, 17.133], [10.806, 4.045, 15.363], [5.59, 2.763, 20.474], [7.595, 2.527, 12.811], [2.045, 10.107, 13.073], [9.465, 6.806, 15.119], [2.932, 6.409, 17.797], [9.999, 2.053, 15.042], [7.923, 5.187, 15.12], [7.606, 9.498, 15.058], [0.856, 5.777, 14.134], [8.019, 0.472, 12.507], [10.024, 9.402, 17.42], [9.366, 8.918, 13.888], [8.012, 7.705, 17.151], [10.709, 5.576, 17.707], [0.773, 3.956, 16.852], [9.634, 9.292, 11.729], [5.252, 8.637, 16.306], [5.984, 4.951, 11.674], [5.259, 2.929, 16.614], [2.952, 10.368, 15.849]]}, "run_times": ["melt and quench of 2 cells with the learned potential PET-MAD, 64 runs (163 atoms): 2,660 to 5,688 s each on 4 vCPUs (AMD EPYC, Intel Xeon).", "r²SCAN relaxation, 128 runs (163 atoms): 134 to 571 s each on 16 vCPUs (AMD EPYC, Intel Xeon).", "HSE06 single point, 4 runs (163 atoms): 427 to 854 s each on 16 vCPUs (AMD EPYC, Intel Xeon)."]}